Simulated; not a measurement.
{"material": "amorphous SiO₂/largely crystalline HfO₂ with an oxide layer of 75% Gd and 25% Dy", "family": "dipole layers between amorphous silica and largely crystalline hafnia", "design": {"dopant": "Dy", "codopant": "Gd", "share": 75}, "added_cations_1e14_per_cm2": {"Dy": 1.81, "Gd": 5.44}, "method": "Learned potentials made this structure. NEP89 quenched the two films, and PET-MAD relaxed them, and then, with every mass set to 25 u, melted the middle of the stack at 5000 K, held it at 3200 K for 4.5 ps, cooled it to 1400 K in 9 ps and then to 100 K, and relaxed it. r²SCAN in VASP at 420 eV (PAW, Γ point, dipole correction) then relaxed it for up to 12 steps, towards 0.12 eV/Å. Atoms tagged 0 stayed where the potentials put them, and those tagged 2 moved as one body. A threshold shift is the vacuum step of a blank, which is the same stack with a layer of HfO₂, less this stack's. The learned potential is poor for open 4f shells, so it melted Y in place of Dy, and only the DFT relaxation tells the two apart. There Dy is trivalent, with its 4f electrons held in the core, so their levels are left out of the gap. The learned potential is poor for open 4f shells, so it melted Y in place of Gd, and only the DFT relaxation tells the two apart. There Gd is trivalent, with its 4f electrons held in the core, so their levels are left out of the gap. Our DFT code has no PAW file of Eu, Gd or Yb with 4f in the core, so VASP calculated these cells. The undoped ones are our DFT code's.", "check_against_measurements": "This method missed its check: for six elements, differences between mean shifts were 0.32 V off, where 0.25 was allowed and predicting no change gives 0.44. That supports a large change's direction, and not its size. The other quantities are unchecked. Measured with Dy alone, in other stacks: about −0.25 V from a 1 nm cap, of which an unknown share reached the interface (Van Elshocht et al., Journal of Vacuum Science and Technology B 27, 209, 2009). Measured with Gd alone, in other stacks: about −0.35 V from a cap of unknown dose, though +0.11 V without the gate's silicon overlayer (Caraveo-Frescas et al., Applied Physics Letters, 2012).", "limits": "There is no silicon channel, gate metal or fixed charge, and the layer was put at the interface by hand. The potentials have no explicit long-range electrostatics. PET-MAD's energies favour large dipoles more than r²SCAN's do, so it probably exaggerates differences between layers. The slab's free faces can set its gap. The melt's height is fixed by an assumed volume for each oxide, which the added thickness mostly repeats.", "note": "This is one small glass. Its step scatters from glass to glass by 0.6 to 1.2 V, depending on the layer, so only the mean of many is a prediction. A state's shares are of its weight inside VASP's PAW spheres, and another division would give other shares.", "caution": "Some of these results are doubtful; see the notes after them.", "zero_of_the_shifts": "The blank only adds HfO₂ to HfO₂, which should shift nothing, yet its vacuum step lies 0.26 ± 0.05 V from that of the stack with no layer, for an unknown cause. So the zero of these shifts is unsure by about that much, and those from the blank were mostly more negative than the measured ones.", "threshold_shift_of_all_cells_V": {"mean": -0.475, "standard_error": 0.069, "cells": 128, "mean_from_the_stack_with_no_layer": -0.21}, "r2SCAN": {"vacuum_step_hafnia_less_silica_eV": -0.771, "slab_gap_eV": 4.153, "highest_filled_state_shares": {"Si": 0.0, "O": 0.87, "Hf": 0.02, "Gd": 0.07, "Dy": 0.04}, "lowest_empty_state_shares": {"Si": 0.0, "O": 0.15, "Hf": 0.85, "Gd": 0.0, "Dy": 0.0}, "threshold_shift_V": -1.013, "largest_force_left_eV_per_angstrom": 0.046, "dopants": {"Dy": {"effective_coordination_number": 4.44, "oxygen_bond_angstrom": 2.198, "share_of_its_oxygens_on_Si": 0.56, "share_of_its_oxygens_on_Hf": 0.33}, "Gd": {"effective_coordination_number": 5.8, "oxygen_bond_angstrom": 2.291, "share_of_its_oxygens_on_Si": 0.45, "share_of_its_oxygens_on_Hf": 0.55}}, "Si_O_Si_bridges": 42, "oxygens_on_one_Si": 12, "O_O_bonds": 0}, "structure_from_the_learned_potentials": {"cell_angstrom": [10.5, 10.5, 29.0], "elements": "Si Si Si O O Si O Si O O O O O Si O Si O Si O O O Si O O Si O O O O O Si Si Si O Si Si O Si O O O O Si O Si O O O O O Si Si O O O Si Si O O O Si O O Si O O O O O O O O O O Hf O Hf Hf Hf O O Hf O O O O O O Hf Hf O Hf Hf O O Hf Hf O O Hf Hf Hf O O O Hf O Hf O Hf Hf O O O O O Hf O O Hf O O O O O O O O O O Hf O O O O O Hf O O Hf O O O Hf O O O O O O Gd O Gd O Gd O O Gd Dy Gd O Dy O Gd", "tags": "01111111100001010101110111110010001100111110011111000000000100001001011121112222112112211221212212122121211122121112112211112121121122212122222111111111111111111111", "positions_angstrom": [[6.223, 4.49, 6.377], [6.171, 4.522, 9.489], [8.344, 2.536, 10.561], [3.661, 2.734, 11.969], [8.613, 9.378, 13.51], [1.759, 5.931, 10.208], [0.94, 4.949, 9.248], [7.8, 10.022, 14.74], [0.889, 7.224, 10.85], [4.187, 0.811, 5.727], [7.568, 8.087, 5.828], [6.368, 3.982, 7.905], [7.666, 4.291, 5.629], [3.359, 3.064, 16.232], [9.73, 7.758, 7.31], [4.573, 1.418, 11.798], [4.166, 2.169, 7.921], [7.307, 2.171, 13.207], [9.373, 4.705, 7.564], [8.55, 2.412, 12.179], [2.517, 9.377, 10.784], [4.426, 5.443, 14.566], [4.89, 8.663, 6.182], [8.28, 7.119, 15.826], [3.057, 9.345, 12.345], [6.508, 6.058, 9.844], [8.68, 7.405, 10.306], [6.672, 9.093, 10.342], [3.679, 10.112, 8.02], [10.27, 10.38, 7.037], [7.263, 10.296, 9.292], [9.988, 9.17, 8.051], [6.169, 7.696, 6.637], [6.127, 0.39, 8.202], [7.244, 7.512, 9.658], [3.907, 4.305, 11.639], [9.416, 6.224, 5.28], [9.2, 7.764, 5.775], [9.631, 3.137, 9.784], [4.334, 1.783, 16.262], [4.013, 0.155, 12.574], [4.047, 8.103, 12.63], [1.784, 8.308, 9.856], [8.571, 9.499, 8.728], [10.389, 3.931, 8.576], [4.527, 4.907, 13.007], [7.904, 1.062, 10.054], [7.121, 3.544, 10.333], [2.476, 5.082, 11.389], [1.88, 9.43, 13.395], [9.216, 4.729, 5.934], [3.746, 9.859, 6.4], [6.428, 7.874, 8.261], [5.076, 3.48, 5.772], [2.205, 9.547, 5.86], [0.645, 10.102, 5.704], [0.906, 2.618, 6.034], [0.977, 9.071, 8.671], [0.717, 1.18, 5.232], [4.703, 4.36, 10.221], [3.995, 2.358, 6.301], [5.842, 6.102, 6.339], [2.51, 2.918, 5.909], [4.596, 0.791, 8.683], [4.58, 0.998, 10.242], [0.59, 2.769, 7.654], [10.373, 3.712, 5.358], [2.668, 7.004, 9.338], [10.183, 8.895, 5.009], [6.81, 3.445, 14.026], [7.637, 1.175, 14.488], [6.357, 8.887, 18.309], [9.737, 4.643, 22.169], [1.138, 3.181, 19.913], [8.01, 4.71, 18.413], [3.03, 3.448, 17.849], [0.988, 0.508, 22.462], [6.236, 8.416, 23.559], [2.732, 3.17, 23.561], [6.236, 9.89, 22.17], [9.673, 3.561, 18.308], [9.761, 2.229, 19.832], [6.236, 1.918, 21.976], [0.993, 0.718, 20.328], [9.61, 8.739, 18.23], [4.484, 1.873, 23.934], [0.986, 1.878, 23.934], [7.772, 4.316, 16.452], [6.216, 2.17, 19.847], [9.736, 3.172, 23.561], [2.738, 9.893, 22.176], [9.666, 7.412, 19.885], [6.233, 3.168, 23.561], [9.767, 0.813, 18.341], [0.986, 7.126, 23.935], [9.739, 8.42, 23.563], [4.569, 10.123, 18.213], [2.737, 1.92, 21.976], [4.552, 6.07, 20.358], [4.486, 0.506, 22.461], [4.484, 5.754, 22.455], [8.038, 10.076, 18.545], [6.239, 7.166, 21.972], [7.924, 3.311, 20.016], [7.982, 1.873, 23.932], [0.855, 10.026, 18.486], [4.246, 8.587, 19.581], [2.752, 2.007, 19.837], [7.987, 7.123, 23.928], [0.986, 5.759, 22.458], [6.266, 7.466, 19.856], [0.982, 4.32, 23.988], [6.328, 0.934, 18.135], [4.387, 3.34, 20.084], [6.108, 3.561, 18.249], [4.485, 4.314, 23.982], [10.116, 7.43, 16.465], [0.942, 6.052, 20.309], [9.742, 1.922, 21.978], [2.737, 8.418, 23.561], [8.085, 9.887, 16.339], [4.525, 4.248, 15.757], [7.993, 8.62, 20.118], [7.947, 0.791, 20.255], [7.984, 4.316, 23.984], [6.131, 6.197, 18.245], [9.739, 9.893, 22.174], [7.91, 6.072, 20.279], [9.525, 6.213, 18.297], [6.235, 4.64, 22.169], [2.717, 7.307, 19.914], [2.681, 0.521, 18.344], [4.488, 7.121, 23.928], [2.735, 7.17, 21.974], [9.747, 7.172, 21.975], [4.562, 0.776, 20.229], [7.985, 5.755, 22.457], [1.099, 8.532, 19.802], [2.733, 4.642, 22.173], [7.986, 0.504, 22.461], [4.488, 9.563, 23.986], [7.985, 9.565, 23.987], [0.988, 9.568, 23.991], [4.524, 4.829, 18.701], [0.46, 7.463, 14.622], [2.916, 6.081, 18.355], [2.086, 3.33, 15.323], [9.749, 5.422, 13.361], [4.233, 9.01, 16.625], [5.69, 6.37, 14.874], [6.274, 7.924, 16.316], [0.553, 5.654, 16.435], [0.993, 4.784, 18.371], [1.22, 8.869, 16.855], [9.54, 7.493, 12.541], [3.036, 6.229, 14.75], [6.096, 1.558, 12.311], [1.082, 5.162, 14.466], [6.182, 8.501, 12.632], [6.422, 2.603, 16.185], [6.291, 9.372, 14.604], [2.502, 8.39, 15.152], [7.47, 6.901, 12.814], [7.819, 5.406, 14.418]]}, "structure_after_r2SCAN": {"cell_angstrom": [10.5, 10.5, 29.0], "elements": "Si Si Si O O Si O Si O O O O O Si O Si O Si O O O Si O O Si O O O O O Si Si Si O Si Si O Si O O O O Si O Si O O O O O Si Si O O O Si Si O O O Si O O Si O O O O O O O O O O Hf O Hf Hf Hf O O Hf O O O O O O Hf Hf O Hf Hf O O Hf Hf O O Hf Hf Hf O O O Hf O Hf O Hf Hf O O O O O Hf O O Hf O O O O O O O O O O Hf O O O O O Hf O O Hf O O O Hf O O O O O O Gd O Gd O Gd O O Gd Dy Gd O Dy O Gd", "tags": "01111111100001010101110111110010001100111110011111000000000100001001011121112222112112211221212212122121211122121112112211112121121122212122222111111111111111111111", "positions_angstrom": [[6.223, 4.49, 6.377], [6.146, 4.517, 9.47], [8.325, 2.546, 10.538], [3.699, 2.732, 11.936], [8.373, 9.451, 13.384], [1.736, 5.939, 10.157], [0.941, 4.978, 9.168], [7.58, 10.055, 14.638], [0.881, 7.224, 10.814], [4.187, 0.811, 5.727], [7.568, 8.087, 5.828], [6.368, 3.982, 7.905], [7.666, 4.291, 5.629], [2.998, 3.007, 15.995], [9.73, 7.758, 7.31], [4.527, 1.372, 11.781], [4.166, 2.169, 7.921], [7.21, 2.106, 13.117], [9.373, 4.705, 7.564], [8.493, 2.381, 12.155], [2.493, 9.412, 10.73], [4.119, 5.448, 14.434], [4.89, 8.663, 6.182], [7.994, 7.16, 15.49], [2.848, 9.421, 12.334], [6.495, 6.041, 9.823], [8.699, 7.391, 10.182], [6.669, 9.101, 10.315], [3.679, 10.112, 8.02], [10.27, 10.38, 7.037], [7.272, 10.301, 9.272], [9.988, 9.17, 8.051], [6.169, 7.696, 6.637], [6.127, 0.39, 8.202], [7.215, 7.5, 9.661], [3.851, 4.295, 11.55], [9.416, 6.224, 5.28], [9.2, 7.764, 5.775], [9.619, 3.177, 9.798], [3.976, 1.732, 16.03], [3.854, 0.187, 12.582], [3.784, 8.161, 12.717], [1.784, 8.304, 9.839], [8.571, 9.499, 8.728], [10.389, 3.931, 8.576], [4.414, 4.971, 12.89], [7.933, 1.077, 9.997], [7.066, 3.524, 10.34], [2.392, 5.008, 11.302], [1.593, 9.542, 13.277], [9.216, 4.729, 5.934], [3.746, 9.859, 6.4], [6.428, 7.874, 8.261], [5.076, 3.48, 5.772], [2.205, 9.547, 5.86], [0.645, 10.102, 5.704], [0.906, 2.618, 6.034], [0.977, 9.071, 8.671], [0.717, 1.18, 5.232], [4.652, 4.368, 10.141], [3.995, 2.358, 6.301], [5.842, 6.102, 6.339], [2.51, 2.918, 5.909], [4.596, 0.791, 8.683], [4.522, 0.944, 10.237], [0.59, 2.769, 7.654], [10.373, 3.712, 5.358], [2.687, 7.01, 9.324], [10.183, 8.895, 5.009], [6.525, 3.372, 13.789], [7.545, 1.217, 14.458], [5.97, 8.901, 18.141], [9.346, 4.592, 21.879], [0.743, 3.106, 19.638], [7.633, 4.684, 18.179], [2.651, 3.397, 17.599], [0.598, 0.457, 22.172], [5.846, 8.365, 23.269], [2.342, 3.119, 23.271], [5.846, 9.839, 21.88], [9.259, 3.506, 18.046], [9.37, 2.186, 19.57], [5.846, 1.867, 21.686], [0.611, 0.656, 20.062], [9.255, 8.699, 18.02], [4.094, 1.822, 23.644], [0.596, 1.827, 23.644], [7.375, 4.36, 16.223], [5.834, 2.149, 19.594], [9.346, 3.121, 23.271], [2.348, 9.842, 21.885], [9.305, 7.358, 19.616], [5.843, 3.117, 23.271], [9.392, 0.766, 18.114], [0.596, 7.075, 23.645], [9.349, 8.37, 23.273], [4.199, 10.105, 17.997], [2.346, 1.869, 21.686], [4.163, 6.015, 20.081], [4.096, 0.455, 22.171], [4.094, 5.704, 22.164], [7.682, 10.031, 18.358], [5.849, 7.115, 21.682], [7.544, 3.264, 19.769], [7.592, 1.822, 23.642], [0.48, 9.986, 18.243], [3.849, 8.538, 19.326], [2.365, 1.962, 19.574], [7.597, 7.072, 23.638], [0.595, 5.708, 22.168], [5.879, 7.43, 19.606], [0.592, 4.269, 23.698], [5.975, 0.917, 17.894], [3.992, 3.293, 19.801], [5.748, 3.556, 18.034], [4.095, 4.263, 23.692], [9.781, 7.401, 16.223], [0.562, 6.002, 20.022], [9.352, 1.871, 21.688], [2.347, 8.368, 23.271], [7.807, 9.826, 16.222], [4.172, 4.216, 15.577], [7.63, 8.551, 19.877], [7.566, 0.754, 20.016], [7.594, 4.265, 23.694], [5.743, 6.191, 17.995], [9.348, 9.842, 21.884], [7.53, 6.022, 19.997], [9.147, 6.181, 18.014], [5.845, 4.589, 21.879], [2.343, 7.253, 19.638], [2.302, 0.471, 18.1], [4.098, 7.07, 23.638], [2.345, 7.119, 21.684], [9.357, 7.121, 21.685], [4.182, 0.738, 19.952], [7.595, 5.704, 22.167], [0.744, 8.473, 19.525], [2.343, 4.591, 21.882], [7.596, 0.454, 22.171], [4.098, 9.512, 23.696], [7.595, 9.514, 23.697], [0.598, 9.517, 23.701], [4.147, 4.798, 18.427], [0.182, 7.449, 14.398], [2.56, 6.053, 18.061], [1.743, 3.249, 15.058], [9.398, 5.44, 13.089], [3.891, 8.994, 16.413], [5.367, 6.373, 14.772], [5.97, 7.947, 16.133], [0.131, 5.592, 16.131], [0.62, 4.719, 18.078], [0.856, 8.824, 16.624], [9.314, 7.569, 12.421], [2.702, 6.177, 14.553], [6.084, 1.316, 12.231], [0.751, 5.094, 14.183], [5.906, 8.673, 12.506], [6.079, 2.559, 15.99], [6.04, 9.505, 14.469], [2.195, 8.348, 14.966], [7.145, 7.041, 12.565], [7.45, 5.418, 14.128]]}, "notes_on_the_results": {"known_limit": "Where our DFT code holds a lanthanide's 4f shell in the core, it uses pslibrary's PAW files with an added f projector. That projector was set by agreement with VASP, so a repeat in VASP isn't wholly independent. "}, "run_times": ["melt and quench of 2 cells with the learned potential PET-MAD, 64 runs (164 atoms): 1,963 to 4,196 s each on 4 vCPUs (AMD EPYC, Intel Xeon).", "r²SCAN relaxation in VASP, 128 runs (164 atoms): 984 to 3,728 s each on 16 vCPUs (AMD EPYC, Intel Xeon).", "HSE06 single point in VASP, 4 runs (164 atoms): 1,331 to 1,927 s each on 16 vCPUs (AMD EPYC, Intel Xeon)."]}